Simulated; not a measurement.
{"material": "amorphous Al₁O₀.₆N₀.₆ on monolayer WSe₂", "family": "amorphous insulators on monolayer channels", "design": {"channel": "WSe2", "host": "Al", "guest": null, "share": 0.3, "nitrogen": 0.5}, "what": "one periodic stack of amorphous Al₁O₀.₆N₀.₆ and monolayer WSe₂, with two interfaces", "formula": "Al74W12H8N46O46Se24", "method": "A stack is periodic, with one perfect trigonal prismatic sheet of 12 formula units between the two faces of a film of the insulator. The film was melted and quenched alone by the learned potential PET-MAD, with every mass set to 25 u, and four hydrogens on each face, which extra anions balance (two H₂O in an oxide). Restraints kept it within 21 Å, the anions apart, and each hydrogen on an anion near its face. That potential, with D3's dispersion, laid the sheet on the film and set the stack's height. Then r²SCAN+rVV10 relaxed its atoms for up to about eight steps at Γ, and r²SCAN at one other k-point lined up the sheet and the film's middle by the potentials at their atoms. The insulator's edges are medians over 6 cells of the glass alone, which PET-MAD quenched and r²SCAN relaxed. They are from PBE0 with 1/ε∞ of exact exchange, in one snapshot of PET-MAD's zero-point and 300 K vibrations. The sheet is cut from the 2H crystal, as r²SCAN+rVV10 relaxes that. Its edges are the free sheet's in HSE06, each moved as spin–orbit coupling moves r²SCAN's. The code is our DFT code, but for the crystal, the spin–orbit shifts and the glass's ε∞, which are VASP's.", "check_against_measurements": {"summary": "This method failed its check, against 20 barriers for holes by photoemission on MoS₂ and WS₂ of one or more layers. A change of insulator was 1.31 eV off (root mean square), where 0.5 was allowed and predicting no change gives 1.28. The values were 1.0 eV off, and the worst, one each of TiO₂ and ZnO, 2.5 eV. Three changes of channel on silica were 0.95 eV off, against 0.57. Six conduction edges by internal photoemission were from 0.4 eV too low to 1.4 eV too high. These figures are from before hydrogen was tethered to the anions in the melt. The channel's gap, which the barrier for electrons subtracts, is unchecked, as are the density, the permittivity and the bonds.", "properties": {}}, "caveats": ["The barriers rest on the dipoles of the film's faces, which the potential and the assumed amount of hydrogen set, and the standard errors leave that out. The potential feels no long-range field, and nothing keeps a film unpolarised. So a stack's barriers are for the film's middle, between faces whose own can differ by 2 eV. An insulator that is grown on a sheet may meet it quite differently, and its screening of the sheet's gap isn't included.", "A stack has a gap if r²SCAN gives it over 0.3 eV at its one k-point. The others are averaged in, and the mean is unsound if they are the majority.", "By our own rule, a cell is partly crystallised if its cations' strongest Bragg peak is over half a perfect crystal's. Glassy ones have 0.15 to 0.4 of it, and some lie between.", "The hybrid's gaps of these glasses can miss those of real films by about 2 eV either way. Silica's is 9.9 eV against a measured 8.9 (Afanas'ev and Stesmans, 2000).", "The quick quench leaves defects in some films, such as molecules of water, or silicon with under four anions."], "this_stack": {"electron_barrier_ev": 1.061, "hole_barrier_ev": 1.873, "r2scan_gap_at_one_k_point_ev": 2.033}, "mean_of_all_stacks": {"electron_barrier_ev": 1.141, "hole_barrier_ev": 1.794, "percent_with_a_gap": 100.0}, "partly_crystallised": false, "strongest_bragg_peak_of_the_cations": 0.243, "closest_pair_across_without_hydrogen": {"atoms": "Se–O", "angstrom": 2.9}, "hydrogens_on_no_anion": 0, "oxygens_with_two_or_more_hydrogens": 0, "quench_ps": 13.8, "structure_from_learned_potential": {"lattice_angstrom": [[11.424, 0.0, 0.0], [-5.712, 9.894, 0.0], [0.0, 0.0, 27.103]], "sites_fractional": [["W", 0.1532, 0.657, 0.0619], ["Se", 0.8179, 0.3233, 0.0], ["Se", 0.8199, 0.3242, 0.1233], ["W", 0.3196, 0.9899, 0.0618], ["Se", 0.9865, 0.6565, 0.0003], ["Se", 0.9865, 0.6574, 0.1232], ["W", 0.1533, 0.1573, 0.0608], ["Se", 0.8194, 0.8234, 0.9999], ["Se", 0.8204, 0.8242, 0.1229], ["W", 0.32, 0.4909, 0.0612], ["Se", 0.9847, 0.1565, 0.9998], ["Se", 0.9842, 0.1573, 0.1208], ["W", 0.485, 0.8226, 0.0626], ["Se", 0.1531, 0.491, 0.9998], ["Se", 0.1528, 0.4894, 0.1228], ["W", 0.4866, 0.3246, 0.0613], ["Se", 0.1534, 0.9899, 1.0], ["Se", 0.1527, 0.9909, 0.1223], ["W", 0.6532, 0.6572, 0.0617], ["Se", 0.3202, 0.3244, 0.9997], ["Se", 0.3192, 0.3237, 0.1221], ["W", 0.8176, 0.9887, 0.0613], ["Se", 0.487, 0.6581, 0.0003], ["Se", 0.4862, 0.6558, 0.1234], ["W", 0.6523, 0.1574, 0.0621], ["Se", 0.3201, 0.8235, 0.0006], ["Se", 0.3188, 0.8236, 0.124], ["W", 0.8194, 0.4904, 0.0618], ["Se", 0.4864, 0.1569, 0.0003], ["Se", 0.4852, 0.1578, 0.1232], ["W", 0.9864, 0.8235, 0.0614], ["Se", 0.6537, 0.491, 0.0001], ["Se", 0.6526, 0.4903, 0.1233], ["W", 0.9854, 0.3251, 0.0609], ["Se", 0.65, 0.9888, 0.0014], ["Se", 0.6527, 0.9904, 0.1235], ["Al", 0.0208, 0.0304, 0.5875], ["Al", 0.235, 0.9802, 0.3043], ["Al", 0.0079, 0.1785, 0.4112], ["N", 0.5053, 0.436, 0.2713], ["Al", 0.2266, 0.0465, 0.7893], ["N", 0.0826, 0.1665, 0.5402], ["Al", 0.8625, 0.3581, 0.5733], ["Al", 0.8113, 0.6513, 0.3691], ["Al", 0.7829, 0.3438, 0.3294], ["N", 0.5051, 0.4988, 0.815], ["N", 0.919, 0.2301, 0.459], ["N", 0.281, 0.0015, 0.5496], ["O", 0.8802, 0.7412, 0.611], ["Al", 0.635, 0.1302, 0.5496], ["O", 0.2042, 0.6609, 0.8478], ["Al", 0.9257, 0.9533, 0.7912], ["N", 0.5327, 0.6527, 0.5999], ["Al", 0.4668, 0.7741, 0.5726], ["O", 0.6932, 0.437, 0.8274], ["O", 0.2429, 0.0207, 0.3704], ["Al", 0.4102, 0.598, 0.4756], ["Al", 0.1469, 0.8554, 0.7118], ["N", 0.3629, 0.9276, 0.2883], ["Al", 0.2663, 0.9033, 0.4052], ["Al", 0.5177, 0.6888, 0.6662], ["N", 0.1741, 0.2398, 0.3888], ["O", 0.2583, 0.3917, 0.6117], ["Al", 0.4014, 0.0703, 0.4941], ["Al", 0.7445, 0.9458, 0.3724], ["Al", 0.1569, 0.0331, 0.5041], ["N", 0.1404, 0.7325, 0.3851], ["N", 0.6837, 0.0328, 0.699], ["N", 0.6644, 0.9625, 0.4288], ["N", 0.7533, 0.6082, 0.5348], ["O", 0.8705, 0.0053, 0.6219], ["O", 0.9819, 0.0782, 0.2852], ["N", 0.4292, 0.3217, 0.6633], ["Al", 0.4069, 0.1704, 0.6966], ["Al", 0.5083, 0.8593, 0.7397], ["Al", 0.2885, 0.1771, 0.4004], ["Al", 0.0814, 0.4381, 0.2965], ["Al", 0.692, 0.6299, 0.5971], ["O", 0.4523, 0.9818, 0.3832], ["Al", 0.5923, 0.4254, 0.6995], ["N", 0.7122, 0.207, 0.7923], ["O", 0.1071, 0.9051, 0.4514], ["O", 0.3173, 0.4809, 0.5258], ["Al", 0.7932, 0.2001, 0.7319], ["Al", 0.6841, 0.4155, 0.5296], ["O", 0.8732, 0.5601, 0.3324], ["O", 0.1535, 0.5938, 0.6908], ["O", 0.9544, 0.5299, 0.6095], ["N", 0.9644, 0.5395, 0.7862], ["O", 0.9633, 0.0251, 0.4478], ["N", 0.6086, 0.6784, 0.4492], ["N", 0.6732, 0.9864, 0.3107], ["N", 0.1648, 0.4307, 0.7806], ["O", 0.5857, 0.7695, 0.762], ["O", 0.1621, 0.1634, 0.207], ["O", 0.8318, 0.4075, 0.5103], ["Al", 0.6529, 0.8423, 0.4768], ["O", 0.7598, 0.8134, 0.2625], ["Al", 0.2531, 0.5567, 0.7339], ["Al", 0.4148, 0.4781, 0.5769], ["O", 0.1331, 0.0412, 0.6345], ["N", 0.4893, 0.377, 0.5547], ["N", 0.5832, 0.1132, 0.4843], ["Al", 0.7378, 0.1712, 0.4373], ["Al", 0.2355, 0.3937, 0.3562], ["Al", 0.6927, 0.5874, 0.8078], ["N", 0.8518, 0.7582, 0.793], ["Al", 0.276, 0.0036, 0.6175], ["O", 0.2037, 0.842, 0.6527], ["N", 0.392, 0.5386, 0.7052], ["Al", 0.4675, 0.2794, 0.305], ["N", 0.0546, 0.8487, 0.2966], ["N", 0.8396, 0.8415, 0.3627], ["N", 0.4458, 0.8075, 0.6719], ["Al", 0.0372, 0.6944, 0.4515], ["O", 0.3961, 0.1523, 0.8191], ["Al", 0.2468, 0.8294, 0.5292], ["Al", 0.5024, 0.3392, 0.8056], ["O", 0.5921, 0.221, 0.3051], ["Al", 0.8072, 0.7367, 0.7208], ["Al", 0.4275, 0.3419, 0.4895], ["N", 0.0984, 0.0967, 0.7941], ["Al", 0.9681, 0.3976, 0.4846], ["O", 0.3383, 0.7151, 0.7631], ["N", 0.6692, 0.2901, 0.5791], ["O", 0.9169, 0.1822, 0.768], ["Al", 0.0756, 0.4871, 0.8196], ["O", 0.4538, 0.2786, 0.373], ["N", 0.3324, 0.8913, 0.4685], ["O", 0.923, 0.9513, 0.7177], ["O", 0.4095, 0.5205, 0.3499], ["O", 0.3323, 0.6361, 0.4291], ["Al", 0.4959, 0.5918, 0.7634], ["N", 0.2101, 0.3794, 0.2857], ["O", 0.2912, 0.1567, 0.289], ["O", 0.0494, 0.5398, 0.4481], ["N", 0.6897, 0.5, 0.6427], ["N", 0.1354, 0.6226, 0.2788], ["Al", 0.8214, 0.1594, 0.8308], ["Al", 0.931, 0.9029, 0.3014], ["Al", 0.9334, 0.7385, 0.5478], ["Al", 0.5004, 0.9494, 0.4419], ["N", 0.2382, 0.0429, 0.7203], ["N", 0.0451, 0.418, 0.5478], ["O", 0.6621, 0.5736, 0.7381], ["Al", 0.3225, 0.7567, 0.276], ["Al", 0.1658, 0.2034, 0.2686], ["N", 0.4498, 0.0927, 0.6457], ["O", 0.9305, 0.3501, 0.8481], ["Al", 0.2696, 0.7312, 0.6482], ["N", 0.9562, 0.6936, 0.7064], ["Al", 0.7168, 0.6109, 0.4693], ["Al", 0.1572, 0.3506, 0.5554], ["N", 0.159, 0.8458, 0.784], ["N", 0.876, 0.6888, 0.4342], ["O", 0.8148, 0.1772, 0.5606], ["O", 0.8157, 0.9885, 0.8263], ["Al", 0.5248, 0.0356, 0.3216], ["N", 0.9007, 0.3117, 0.2937], ["O", 0.8698, 0.3565, 0.701], ["N", 0.7296, 0.2907, 0.3936], ["N", 0.3217, 0.1656, 0.4685], ["Al", 0.9292, 0.1048, 0.5], ["N", 0.2793, 0.7198, 0.5796], ["Al", 0.5399, 0.3125, 0.6114], ["Al", 0.3029, 0.3703, 0.6721], ["Al", 0.8763, 0.6051, 0.6439], ["Al", 0.6136, 0.8314, 0.2755], ["O", 0.8801, 0.1144, 0.3675], ["Al", 0.7571, 0.0097, 0.5785], ["N", 0.7234, 0.0946, 0.888], ["O", 0.7018, 0.7738, 0.6784], ["O", 0.4033, 0.4429, 0.446], ["Al", 0.2882, 0.8039, 0.8003], ["N", 0.5816, 0.9631, 0.5862], ["Al", 0.5424, 0.9949, 0.6503], ["O", 0.7804, 0.9485, 0.5217], ["Al", 0.9834, 0.52, 0.7179], ["Al", 0.9534, 0.8769, 0.4219], ["Al", 0.4012, 0.5157, 0.2826], ["Al", 0.812, 0.3851, 0.8137], ["O", 0.0035, 0.9148, 0.5403], ["Al", 0.6144, 0.3521, 0.4043], ["Al", 0.0508, 0.6956, 0.3228], ["Al", 0.5159, 0.5494, 0.3996], ["O", 0.151, 0.2474, 0.7041], ["O", 0.1347, 0.4719, 0.3609], ["O", 0.6109, 0.4087, 0.467], ["Al", 0.0949, 0.2511, 0.7686], ["Al", 0.9813, 0.7066, 0.7819], ["Al", 0.1064, 0.0758, 0.6987], ["Al", 0.8644, 0.1397, 0.3041], ["Al", 0.7875, 0.9547, 0.6817], ["O", 0.4518, 0.9553, 0.7803], ["O", 0.6466, 0.5176, 0.38], ["N", 0.4441, 0.6965, 0.2681], ["N", 0.535, 0.2763, 0.7442], ["Al", 0.0954, 0.591, 0.5642], ["O", 0.4939, 0.7652, 0.5091], ["N", 0.0643, 0.7046, 0.5233], ["Al", 0.532, 0.1358, 0.7847], ["Al", 0.1805, 0.6011, 0.4043], ["H", 0.0949, 0.6235, 0.2451], ["H", 0.0774, 0.135, 0.1909], ["H", 0.7377, 0.7243, 0.2511], ["H", 0.5328, 0.4319, 0.2359], ["H", 0.683, 0.1476, 0.9033], ["H", 0.7641, 0.0702, 0.9167], ["H", 0.7377, 0.9205, 0.8438], ["H", 0.2689, 0.6495, 0.8672]]}, "structure_after_r2scan": {"lattice_angstrom": [[11.424, 0.0, 0.0], [-5.712, 9.894, 0.0], [0.0, 0.0, 27.103]], "sites_fractional": [["W", 0.14, 0.6417, 0.0562], ["Se", 0.8063, 0.3088, 0.9944], ["Se", 0.8073, 0.3094, 0.1177], ["W", 0.3069, 0.9755, 0.0563], ["Se", 0.9739, 0.6421, 0.9943], ["Se", 0.9735, 0.6425, 0.1177], ["W", 0.1417, 0.143, 0.0561], ["Se", 0.8071, 0.8091, 0.994], ["Se", 0.8075, 0.8091, 0.1173], ["W", 0.3075, 0.4753, 0.0557], ["Se", 0.9747, 0.1422, 0.9945], ["Se", 0.9724, 0.1423, 0.1166], ["W", 0.473, 0.8079, 0.0566], ["Se", 0.1406, 0.4759, 0.9941], ["Se", 0.1405, 0.4746, 0.1176], ["W", 0.4736, 0.3093, 0.0557], ["Se", 0.1411, 0.9761, 0.9943], ["Se", 0.1402, 0.9758, 0.1178], ["W", 0.6404, 0.6423, 0.0557], ["Se", 0.3073, 0.3089, 0.9939], ["Se", 0.3084, 0.3099, 0.1176], ["W", 0.8063, 0.9751, 0.0557], ["Se", 0.4739, 0.6427, 0.9943], ["Se", 0.4736, 0.6409, 0.1178], ["W", 0.64, 0.1423, 0.0564], ["Se", 0.3068, 0.8085, 0.9948], ["Se", 0.3063, 0.8083, 0.1181], ["W", 0.807, 0.4757, 0.056], ["Se", 0.4736, 0.1419, 0.9944], ["Se", 0.4734, 0.143, 0.1179], ["W", 0.9743, 0.8092, 0.0558], ["Se", 0.6406, 0.4758, 0.9941], ["Se", 0.6402, 0.4757, 0.1175], ["W", 0.9733, 0.3092, 0.0556], ["Se", 0.6377, 0.9741, 0.9952], ["Se", 0.6405, 0.9753, 0.1181], ["Al", 0.025, 0.0335, 0.5886], ["Al", 0.2367, 0.9837, 0.3046], ["Al", 0.0105, 0.1835, 0.4118], ["N", 0.5061, 0.4381, 0.2708], ["Al", 0.227, 0.0531, 0.7928], ["N", 0.0867, 0.1705, 0.5416], ["Al", 0.8638, 0.3614, 0.5745], ["Al", 0.8136, 0.6551, 0.3694], ["Al", 0.7855, 0.3475, 0.3299], ["N", 0.5023, 0.4904, 0.8176], ["N", 0.9232, 0.2346, 0.4604], ["N", 0.287, 0.0061, 0.5507], ["O", 0.8802, 0.7451, 0.6116], ["Al", 0.6356, 0.1331, 0.5524], ["O", 0.2074, 0.6705, 0.8511], ["Al", 0.9301, 0.9543, 0.7911], ["N", 0.5379, 0.6588, 0.6033], ["Al", 0.4709, 0.7781, 0.5741], ["O", 0.6985, 0.441, 0.828], ["O", 0.2459, 0.0247, 0.3708], ["Al", 0.4138, 0.6027, 0.4767], ["Al", 0.1479, 0.8609, 0.7145], ["N", 0.3652, 0.9313, 0.2894], ["Al", 0.2713, 0.9077, 0.4054], ["Al", 0.5206, 0.6889, 0.6705], ["N", 0.1773, 0.2449, 0.3896], ["O", 0.2626, 0.3963, 0.6139], ["Al", 0.4057, 0.0745, 0.495], ["Al", 0.7469, 0.9499, 0.3733], ["Al", 0.1604, 0.0367, 0.5045], ["N", 0.1447, 0.7365, 0.3853], ["N", 0.6948, 0.0417, 0.6996], ["N", 0.6688, 0.9684, 0.4301], ["N", 0.7579, 0.612, 0.5346], ["O", 0.8732, 0.0041, 0.6233], ["O", 0.9857, 0.0823, 0.2855], ["N", 0.434, 0.3233, 0.6651], ["Al", 0.4102, 0.1701, 0.6982], ["Al", 0.4833, 0.8422, 0.7448], ["Al", 0.2908, 0.1806, 0.401], ["Al", 0.0832, 0.4412, 0.2966], ["Al", 0.6928, 0.6308, 0.5958], ["O", 0.4572, 0.9877, 0.3842], ["Al", 0.597, 0.4241, 0.7015], ["N", 0.7161, 0.2066, 0.7955], ["O", 0.1107, 0.9086, 0.4523], ["O", 0.3194, 0.4884, 0.5278], ["Al", 0.7971, 0.207, 0.7331], ["Al", 0.6879, 0.4183, 0.5292], ["O", 0.8761, 0.5644, 0.333], ["O", 0.1444, 0.5852, 0.6874], ["O", 0.9537, 0.5339, 0.6097], ["N", 0.9739, 0.5435, 0.7871], ["O", 0.9676, 0.0294, 0.4484], ["N", 0.6125, 0.6835, 0.4501], ["N", 0.6757, 0.9894, 0.3114], ["N", 0.1926, 0.4454, 0.7862], ["O", 0.5444, 0.752, 0.7791], ["O", 0.1579, 0.1735, 0.2056], ["O", 0.8345, 0.4094, 0.5113], ["Al", 0.657, 0.8474, 0.4778], ["O", 0.7654, 0.82, 0.2626], ["Al", 0.241, 0.5542, 0.7316], ["Al", 0.417, 0.4856, 0.5783], ["O", 0.1405, 0.0469, 0.635], ["N", 0.4944, 0.3884, 0.5553], ["N", 0.5872, 0.1167, 0.4864], ["Al", 0.7419, 0.1777, 0.4388], ["Al", 0.2386, 0.3983, 0.3563], ["Al", 0.6883, 0.5874, 0.8066], ["N", 0.8519, 0.7602, 0.794], ["Al", 0.2815, 0.0049, 0.6187], ["O", 0.2038, 0.8442, 0.6557], ["N", 0.3897, 0.5416, 0.7091], ["Al", 0.4687, 0.2821, 0.3047], ["N", 0.0566, 0.8512, 0.2966], ["N", 0.8421, 0.8455, 0.3632], ["N", 0.4479, 0.8077, 0.6758], ["Al", 0.0435, 0.7016, 0.4521], ["O", 0.3997, 0.1535, 0.8215], ["Al", 0.2516, 0.834, 0.53], ["Al", 0.5091, 0.3369, 0.8075], ["O", 0.5945, 0.2253, 0.3056], ["Al", 0.8092, 0.7316, 0.7228], ["Al", 0.4311, 0.3467, 0.4904], ["N", 0.0985, 0.1025, 0.8001], ["Al", 0.9727, 0.4025, 0.486], ["O", 0.3041, 0.7151, 0.7594], ["N", 0.6698, 0.2948, 0.5803], ["O", 0.9346, 0.2092, 0.7683], ["Al", 0.0852, 0.4926, 0.8224], ["O", 0.4553, 0.2821, 0.3731], ["N", 0.336, 0.8959, 0.469], ["O", 0.937, 0.961, 0.7182], ["O", 0.413, 0.5247, 0.3503], ["O", 0.3346, 0.639, 0.4302], ["Al", 0.4416, 0.5743, 0.778], ["N", 0.213, 0.3839, 0.286], ["O", 0.292, 0.1597, 0.2884], ["O", 0.0551, 0.5454, 0.4498], ["N", 0.6904, 0.5054, 0.6434], ["N", 0.1384, 0.6261, 0.2791], ["Al", 0.8356, 0.1613, 0.8288], ["Al", 0.9331, 0.9058, 0.3015], ["Al", 0.9372, 0.7428, 0.5484], ["Al", 0.5048, 0.9554, 0.4429], ["N", 0.2403, 0.0485, 0.7236], ["N", 0.0474, 0.4215, 0.5498], ["O", 0.6779, 0.5664, 0.74], ["Al", 0.3254, 0.7607, 0.2772], ["Al", 0.1671, 0.2078, 0.2684], ["N", 0.45, 0.0855, 0.6496], ["O", 0.9385, 0.3575, 0.8496], ["Al", 0.2711, 0.7347, 0.6499], ["N", 0.9592, 0.6945, 0.708], ["Al", 0.721, 0.6154, 0.4691], ["Al", 0.1602, 0.3545, 0.5572], ["N", 0.1537, 0.8539, 0.7876], ["N", 0.8806, 0.6935, 0.4343], ["O", 0.8161, 0.1817, 0.5644], ["O", 0.7947, 0.9797, 0.8082], ["Al", 0.5276, 0.0395, 0.3224], ["N", 0.9027, 0.3147, 0.2945], ["O", 0.8619, 0.3638, 0.7028], ["N", 0.7328, 0.2955, 0.3944], ["N", 0.3252, 0.1697, 0.4695], ["Al", 0.9335, 0.1081, 0.5008], ["N", 0.2832, 0.7249, 0.5814], ["Al", 0.548, 0.3293, 0.6119], ["Al", 0.3097, 0.3752, 0.6742], ["Al", 0.8767, 0.6091, 0.6439], ["Al", 0.6168, 0.8341, 0.2764], ["O", 0.8833, 0.1184, 0.368], ["Al", 0.7608, 0.0139, 0.5806], ["N", 0.7933, 0.1022, 0.8912], ["O", 0.7004, 0.7801, 0.6899], ["O", 0.4078, 0.449, 0.4477], ["Al", 0.2786, 0.8074, 0.804], ["N", 0.5842, 0.9647, 0.5888], ["Al", 0.5483, 0.9961, 0.6538], ["O", 0.7838, 0.9541, 0.5231], ["Al", 0.9794, 0.5273, 0.7178], ["Al", 0.9579, 0.8815, 0.422], ["Al", 0.404, 0.5195, 0.2825], ["Al", 0.8178, 0.388, 0.8156], ["O", 0.0081, 0.9191, 0.5413], ["Al", 0.6159, 0.3555, 0.4044], ["Al", 0.0535, 0.6986, 0.3231], ["Al", 0.5184, 0.5547, 0.4004], ["O", 0.1603, 0.254, 0.7075], ["O", 0.1362, 0.4744, 0.3613], ["O", 0.6134, 0.4118, 0.4674], ["Al", 0.1077, 0.2592, 0.7727], ["Al", 0.9808, 0.7075, 0.7843], ["Al", 0.1141, 0.0831, 0.6977], ["Al", 0.8673, 0.1432, 0.3045], ["Al", 0.7964, 0.9609, 0.6845], ["O", 0.4466, 0.9516, 0.7847], ["O", 0.6491, 0.522, 0.3811], ["N", 0.447, 0.7006, 0.2684], ["N", 0.5387, 0.2731, 0.746], ["Al", 0.0984, 0.5951, 0.5658], ["O", 0.4986, 0.7686, 0.5108], ["N", 0.0691, 0.7093, 0.5246], ["Al", 0.5345, 0.1339, 0.7866], ["Al", 0.1833, 0.6043, 0.4048], ["H", 0.0986, 0.6273, 0.2453], ["H", 0.0707, 0.111, 0.1924], ["H", 0.7509, 0.74, 0.2452], ["H", 0.5313, 0.4323, 0.2352], ["H", 0.7818, 0.1595, 0.9161], ["H", 0.7579, 0.0073, 0.9038], ["H", 0.7041, 0.9028, 0.8099], ["H", 0.2255, 0.6836, 0.8865]]}, "definitions": "The barrier for holes is the channel's valence edge less the insulator's, and that for electrons is the insulator's conduction edge less the channel's. By our own rule, the glass's valence edge passes over one filled level for every 20 anions, which in oxides usually puts it 0.2 to 0.7 eV under the highest, and with nitrogen can put it further. Its conduction edge passes over up to as many empty levels that are spread over fewer than ten atoms.", "run_times": ["r²SCAN and HSE06 on the channel in our DFT code, 2 runs (3 to 12 atoms): 24 to 45 s each on 16 vCPUs (AMD EPYC, Intel Xeon).", "melt, quench and vibrations of the glass with PET-MAD, 6 runs (132 atoms): 2,852 to 2,933 s each on 4 vCPUs (AMD EPYC).", "r²SCAN relaxation of the glass in our DFT code, 6 runs (132 atoms): 133 to 817 s each on 16 vCPUs (AMD EPYC, Intel Xeon).", "levels of the glass in our DFT code, once with HSE06 and twice with dielectric-dependent PBE0, 6 runs (132 atoms): 118 to 254 s each on 16 vCPUs (AMD EPYC, Intel Xeon).", "melt and quench of the film with PET-MAD, 16 runs (174 atoms): 2,752 to 4,100 s each on 4 vCPUs (AMD EPYC).", "relaxation of the sheet on the film with PET-MAD and D3, 16 runs (210 atoms): 309 to 1,472 s each on 4 vCPUs (AMD EPYC, Intel Xeon).", "r²SCAN+rVV10 relaxation of the stack in our DFT code, 16 runs (210 atoms): 64 to 132 s each on 16 vCPUs (AMD EPYC, Intel Xeon)."]}